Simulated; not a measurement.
{"formula": "Ag2FeGeSe4", "space_group": "Pmn2_1", "property": "surface energy and band edges", "of": {"face": "(1 0 0)", "termination": "half a plane of Ag2Se2, with FeGeSe2 at 1.99 Å beneath it as cut"}, "method": {"name": "r²SCAN on a slab, with HSE06 for the band edges that are marked so", "program": "dft"}, "notes": ["The cut leaves half of one plane on each side, and a face that ends in a whole plane can have very different values.", "The cut breaks 4.0 Ag–Se (2.64 to 2.66 Å), 2.0 Fe–Se (2.46 Å) and 2.0 Ge–Se (2.41 Å) bonds per nm², for the two new faces together.", "The slab is bare and stoichiometric. A learned potential (PET-OMat) chose its cut and starting positions, from which r²SCAN relaxed it, with its middle held.", "The remaining notes are on the crystal's structure and ground state.", "r²SCAN can choose the wrong magnetic order, or give one to a crystal that really has none."], "caution": "Some of these results are doubtful; see the notes after them.", "values": {"surface_energy_J_per_m2": null, "ionisation_energy_eV": null, "electron_affinity_eV": null}, "structure": {"cell": {"a": 7.962, "b": 7.293, "c": 6.824}, "sites": [["Ag", "4b", 0.2431, 0.1775, 0], ["Fe", "2a", 0, 0.3468, 0.4731], ["Ge", "2a", 0, 0.6626, 0.9816], ["Se", "2a", 0, 0.3674, 0.8316], ["Se", "2a", 0, 0.6487, 0.3323], ["Se", "4b", 0.2526, 0.1713, 0.3828]], "relaxed_in": "r²SCAN", "starting_structure": "a calculated one from the Materials Cloud three-dimensional crystals database, as copied in the data set Massive Atomic Diversity", "slab": {"atoms": 96, "thickness_A": 23.9, "surface_cell": {"a": 6.82, "b": 14.59, "gamma": 90.0}}}, "ground_state": {"method": "r²SCAN", "program": "dft", "energy_above_hull_meV_per_atom": 19, "magnetic_order": "antiferromagnetic"}, "notes_on_the_results": {"notes": ["The slab, or the cell that it's set against, may not have kept the crystal's state of spins and orbitals, since the slab has under a quarter of that cell's gap. So its figures are unreliable, and none is given as a value.", "The remaining notes are on the crystal's structure and ground state.", "Without a U, the gap in r²SCAN of a compound with moments on an open d shell can be several times too narrow."], "on_the_method": {"known_error": "None applies, since it gives no value."}}, "run_times": {"this_property": ["The learned potential PET-OMat, first guess at the structure, which DFT may not use (32 atoms): 8 s on 4 vCPUs (Intel Xeon).", "The learned potential PET-OMat, screening and relaxations of candidate slabs, 3 runs (at most 96 atoms): from 52 s (1 face) to 6.2 min (9 faces) on 16 vCPUs, summing to 8.5 min.", "r²SCAN relaxation in a fixed cell, 10 runs (spin-polarised, cell with vacuum): from 1.9 min (64 atoms, 8 k-points, 5 steps) to 16 min (96 atoms, 18 k-points, 7 steps) on 16 vCPUs (AMD EPYC), summing to 65 min.", "r²SCAN single point, 16 runs (spin-polarised): from 40 s (32 atoms, 6 k-points, cell with vacuum) to 18 min (96 atoms, 32 k-points, cell with vacuum) on 16 vCPUs (AMD EPYC), summing to 68 min.", "r²SCAN single point with band energies, 4 runs (spin-polarised): from 14 s (32 atoms, 12 k-points, bands at 1 k-point) to 7.7 min (96 atoms, 10 k-points, bands at 14 k-points, cell with vacuum) on 16 vCPUs (AMD EPYC), summing to 14 min.", "HSE06 single point with band energies (32 atoms, 8 k-points, bands at 2 k-points, spin-polarised): 3.3 min on 32 vCPUs (AMD EPYC).", "HSE06 single point, 2 runs (64 atoms, 6 k-points, spin-polarised, cell with vacuum): 17 min each on 32 vCPUs (Intel Xeon).", "HSE06 single point, 2 runs (32 atoms, 6 k-points, spin-polarised, cell with vacuum): 5.7 to 7.3 min each on 16 vCPUs (AMD EPYC).", "Together these used 65 vCPU-hours.", "These runs were for 4 cuts of its faces together."]}}